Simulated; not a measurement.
{"title": "First ligand exchange, on β-Si₃N₄(0001) with 6.0 NH₂ and 6.0 NH per nm²: Zr(OMe)₄ monomer binds at N–H and loses OMe as MeOH", "sort": "first ligand exchange", "process": "Steps of this sort occur in a precursor's half-cycle of atomic layer deposition. These molecules and this surface are one of many combinations that were calculated for comparison, and need not be a working process.", "equation": "N–H* + Zr(OMe)₄ → N–Zr(OMe)₃* + MeOH", "notation": "A star marks what is bound to the surface. OMe is methoxo. Zr(OMe)₄ arrives as a monomer. Such compounds can form dimers or chains, and the energies leave out what it takes to part those.", "surface": "β-Si₃N₄(0001) with 6.0 NH₂ and 6.0 NH per nm²", "molecules": ["Zr(OMe)₄, tetramethoxozirconium", "MeOH, methanol"], "series": [{"series": "on several surfaces: Zr(OMe)₄ monomer binds at X–H and loses OMe as MeOH", "what_changes": "the surface", "here": "β-Si₃N₄(0001) with 6.0 NH₂ and 6.0 NH per nm²"}, {"series": "on β-Si₃N₄(0001) with 6.0 NH₂ and 6.0 NH per nm²: M(OMe)₄ binds at N–H and loses OMe as MeOH", "what_changes": "the central atom M", "here": "Zr (monomer)"}, {"series": "on β-Si₃N₄(0001) with 6.0 NH₂ and 6.0 NH per nm²: ZrL₄ binds at N–H and loses L as HL", "what_changes": "the ligand L", "here": "OMe (monomer)"}], "method": {"slab": "The slab was cut from the bulk crystal, with five atomic planes. Its lowest layers are held at the bulk's places, and their cut bonds are capped with H. Its top was annealed with the learned potential PET-MAD-S 1.6, and r²SCAN+rVV10 then chose among several forms. The cell has r²SCAN+rVV10's own lattice constants. The crystal's own narrow channels run straight through the slab, to its held back. For this record DFT relaxed all but the 60 held atoms of the slab's 159 (Si₄₅N₆₉H₄₅), in a periodic cell of 13.16 by 13.16 Å at 120° (1.50 nm²) that is 27.5 Å high. Any DFT that went into making the slab beforehand, as for its lattice constants, was done in our DFT code, another plane-wave PAW code.", "dft": "Plane-wave PAW DFT in VASP 6.6.1, with a cutoff of 500 eV, the Γ point alone, Gaussian smearing of 0.01 eV and a dipole correction. Each gas is one molecule in a box, at the same cutoff. The PAW datasets are VASP's C_GW_new, H_GW, N_GW_new, O_GW_new, Si and Zr_sv_GW, whose projectors are applied in real space on slabs. Structures were converged on r²SCAN+rVV10's own forces, to 0.03 eV/Å unless a doubt says otherwise, by our optimiser, in which a learned potential only chooses the next point. Each energy is then a single point from a fresh start, with its total moment held at a whole number. Where a closed shell on a slab had orbitals that polarise easily, or a narrow gap, a start with opposed moments was tried too, and a triplet if that won, if the gap was narrow or, in r²SCAN+rVV10, if one atom had filled and empty levels close together. A molecule with a small gap was tried at other total moments. Other methods began from r²SCAN+rVV10's moments, and on a slab kept an open shell's total. The lowest state is given, and that search can miss a lower one. The values in HSE06-D3(BJ), rev-vdW-DF2 and RPBE are such single points on r²SCAN+rVV10's structures, and not those methods' own minima or saddles. RPBE has no dispersion term, so can put a state that dispersion binds, as it does a large adsorbed molecule, far too high. Short launches in RPBE start each run, seed its spins, and print the charges of r²SCAN+rVV10's orbitals, which they then hold still. Their energies and forces, of which VASP can warn, aren't used.", "search": "Paths were searched with the potential PET-MAD (PET-MAD-S 1.6, learned from r²SCAN without spin), with D3(BJ) added. From 18 choices of reacting atoms it relaxed 220 poses with the bonds half made, tried to climb from 32 of them to saddles, and drove the bonds from 20 other starts, and found 44 paths, repeats included. The choices were of these sorts: at an NH₂ bonded to one Si, with that group's own hydrogen; at an NH bonded to two Si, with that group's own hydrogen; at an NH₂ bonded to one Si, with the proton of a neighbour, an NH bonded to two Si; at an NH bonded to two Si, with the proton of a neighbour, an NH₂ bonded to one Si; at an NH bonded to two Si, with that group's own hydrogen, from a start that also touches an NH₂ bonded to one Si; at an NH₂ bonded to one Si, with that group's own hydrogen, from a start that also touches an NH bonded to two Si; at an NH₂ bonded to one Si, with that group's own hydrogen, from a start that also touches an NH₂ bonded to one Si. A second learned potential made 188 further searches for saddles and relaxed 200 poses of the adsorbed gas. The path that is given began as the second potential's proposal. 8 of the lowest paths were then tried in DFT. The record gives one that runs downhill from the gas if there is one, and otherwise the lowest, preferring those without side reactions. Each saddle has a negative curvature in DFT, and was followed down on both sides. A lower path, or another reaction altogether, may exist. Any barrier between the gas and the path's start wasn't searched for in DFT.", "clusters": "A value “on a cluster” is the slab's in HSE06-D3(BJ), plus the named method's less HSE06-D3(BJ)'s on C4H21N3O4Si2Zr, which is cut from each structure around the reacting atoms, with H on its 5 cut bonds. A gas is its own cluster. Those runs are PySCF's, all-electron and scalar-relativistic (X2C), with density fitting and no counterpoise correction. The functionals are in x2c-TZVPPall with added diffuse functions, and the VV10 and rVV10 terms are evaluated on densities that were converged without them. Whatever the cluster leaves out, such as most of a molecule's binding by dispersion, stays the hybrid's. As a test of the cut, the change from r²SCAN+rVV10 to HSE06-D3(BJ) in the barrier differs by 0.01 eV between cluster and slab, or 1% of that value. In six other cases, ωB97M-V's values on a cluster lay a mean 0.07 eV (6%) from its values on the whole slab in our DFT code, mostly binding more, and 0.19 eV (25%) for one adsorption.", "zero_point_terms": "They are harmonic, from the vibrations of 17 atoms at and around the reacting bonds, with all the others held. Each is for r²SCAN+rVV10's own states, and needn't suit a method whose value is between others. None is given for a value whose free molecule isn't wholly among those atoms. DFT's are from central differences of 0.03 Å, which soften the turning of an X–H, so that a free H₂'s or HF's reads up to about 200i cm⁻¹. "}, "known_errors": ["This sort of step missed our check against measurements. Against 4 measured apparent activation energies, of silanes with silica's OH and of water with Al–CH₃, with zero-point terms added, r²SCAN+rVV10 was off by 0.27 eV on average (31% of their mean size), and too low in 2. On the same structures the error was 0.26 eV (30%) in HSE06-D3(BJ), 0.28 eV (33%) in rev-vdW-DF2, 0.48 eV (56%) in RPBE. Of 5 differences over 0.3 eV between those cases, r²SCAN+rVV10 had the right sign in 3, and was off by 0.45 eV (55%) on average. One reference was measured in supercritical CO₂, and one is our slope through two measured rates. No barrier of a metal precursor, or on a nitride, was checked. As a rough test of energies, one molecule's ligand exchanges in r²SCAN+rVV10 released this share of a whole cycle's measured heat, which includes the film's condensation: 72% for Al₂O₃. These checks, and any counts of repeated searches, are from calculations in our DFT code, another code. On our DFT code's structures for 81 cases, VASP's barriers and energies differed from that code's by a mean 0.016 eV in r²SCAN+rVV10 (1.4% of their mean size), by 0.009 eV or less in HSE06-D3(BJ) and RPBE (under 1%), and by 0.031 eV in rev-vdW-DF2 (3%). In the 38 quickest of 64 cases that were repeated whole, r²SCAN+rVV10's values differed by a median 0.013 eV (1%). But three of those searches ended with another path or site, and had values up to fourfold, or 1.5 eV, apart.", "In 97 random steps of this kind, searched with one potential, a second search with twice the tries found a path more than 0.1 eV lower, or one with no barrier, in 16, where barriers averaged 0.9 eV. Three slower ones hadn't ended, and neither search can find a mechanism that wasn't among its routes.", "In our DFT code, a finer k-mesh moved barriers and reaction energies by under 0.01 eV on average (under 1%), and by 0.17 eV at most.", "Energies are electronic ones, extrapolated to no smearing, with no zero-point, thermal or entropy terms and no spin–orbit coupling. They hold for this slab and coverage, and the slab's size wasn't varied for this case."], "doubts": ["Some of these results are doubtful; see the notes after them."], "reacting_bonds": {"site_and_mechanism": "at an NH₂ bonded to one Si, with that group's own hydrogen, from a start that also touches an NH₂ bonded to one Si (as the search began, since a pair that it drew together doesn't meet on the path)", "bonds_to_form": ["H147–O167", "Zr160–N143"], "bonds_to_break": ["N143–H147"], "pairs_that_the_search_drew_together": ["Zr160–N134"], "bonds_free_to_break_or_stay": ["Zr160–O167"]}, "outcome": "One saddle was found on the path. The path's largest rise is from the adsorbed complex to the products apart.", "values": [{"quantity": "barrier", "definition": "The energy of the saddle less that of the adsorbed complex. The path itself starts 0.08 eV above the latter, and no barrier between those two was calculated.", "eV": {"r²SCAN+rVV10": 0.73, "HSE06-D3(BJ)": 0.77, "rev-vdW-DF2": 0.72, "RPBE": 1.06, "ωB97M-V on a cluster": 0.85}, "agreement": "The slab's 3 methods with dispersion span 0.05 eV, or 7% of r²SCAN+rVV10's value.", "zero_point_term_to_add_eV": {"r²SCAN+rVV10": -0.11}}, {"quantity": "saddle's energy from the gas", "definition": "The energy of the saddle less that of the reactants apart. It's negative where the saddle lies below the gas's level.", "eV": {"r²SCAN+rVV10": -0.46, "HSE06-D3(BJ)": -0.44, "rev-vdW-DF2": -0.27, "RPBE": 1.22, "ωB97M-V on a cluster": -0.38}, "agreement": "The slab's 3 methods with dispersion agree on the sign, and span 0.19 eV, or 41% of r²SCAN+rVV10's value. RPBE, without dispersion, has the opposite sign to r²SCAN+rVV10."}, {"quantity": "reverse barrier", "definition": "The energy of the saddle less that of the path's end.", "eV": {"r²SCAN+rVV10": 0.25, "HSE06-D3(BJ)": 0.33, "rev-vdW-DF2": 0.27, "RPBE": 0.49, "ωB97M-V on a cluster": 0.42}, "agreement": "The slab's 3 methods with dispersion span 0.08 eV, or 32% of r²SCAN+rVV10's value.", "zero_point_term_to_add_eV": {"r²SCAN+rVV10": -0.11}}, {"quantity": "largest rise", "definition": "Each method's own largest rise from one state to a later one, between the reactants and the products, among the states that it calculated. In r²SCAN+rVV10 it's from the adsorbed complex to the products apart.", "eV": {"r²SCAN+rVV10": 1.42, "HSE06-D3(BJ)": 1.29, "rev-vdW-DF2": 1.3, "RPBE": 1.22, "ωB97M-V on a cluster": 1.35}, "agreement": "The slab's 3 methods with dispersion span 0.13 eV, or 9% of r²SCAN+rVV10's value.", "zero_point_term_to_add_eV": {"r²SCAN+rVV10": -0.07}}, {"quantity": "adsorption energy", "definition": "The energy of the adsorbed complex less that of the reactants apart. It's negative where the gas binds, before it reacts. Only places near the reacting sites were searched.", "eV": {"r²SCAN+rVV10": -1.19, "HSE06-D3(BJ)": -1.2, "rev-vdW-DF2": -0.99, "RPBE": 0.16, "ωB97M-V on a cluster": -1.23}, "agreement": "The slab's 3 methods with dispersion agree on the sign, and span 0.21 eV, or 18% of r²SCAN+rVV10's value. RPBE, without dispersion, has the opposite sign to r²SCAN+rVV10."}, {"quantity": "reaction energy", "definition": "The energy of the products apart less that of the reactants apart. It's negative where the step releases energy. The surface after was relaxed from this path's end, and may not be in its lowest form.", "eV": {"r²SCAN+rVV10": 0.23, "HSE06-D3(BJ)": 0.08, "rev-vdW-DF2": 0.31, "RPBE": 1.03, "ωB97M-V on a cluster": 0.12}, "agreement": "The slab's 3 methods with dispersion agree on the sign, and span 0.23 eV, or 100% of r²SCAN+rVV10's value. RPBE, without dispersion, has the same sign as r²SCAN+rVV10."}, {"quantity": "reaction energy to the lowest product found", "definition": "The same equation's energy, to the lowest product of a separate search over sites and conformers, which a learned potential proposed and DFT relaxed. No path to that product was calculated. This case's series take this value. Its route or site, before it relaxed: at an NH bonded to two Si, with that group's own hydrogen, from a start that also touches an NH₂ bonded to one Si. In it N101 is bonded to Si89, Si65 and Zr160; N153 is bonded to H156, H159, Si93 and Zr160; Zr160 is bonded to O172, O177, O167, N101, N153, N143 and N134. It's the lower of the two in r²SCAN+rVV10, but in RPBE the product of the plain reaction energy lies lower.", "eV": {"r²SCAN+rVV10": -0.45, "HSE06-D3(BJ)": -0.5, "rev-vdW-DF2": -0.2, "RPBE": 1.15}, "agreement": "The slab's 3 methods with dispersion agree on the sign, and span 0.30 eV, or 67% of r²SCAN+rVV10's value. RPBE, without dispersion, has the opposite sign to r²SCAN+rVV10."}, {"quantity": "reaction energy before anything leaves", "definition": "The energy of the path's end less that of the reactants apart.", "eV": {"r²SCAN+rVV10": -0.71, "HSE06-D3(BJ)": -0.77, "rev-vdW-DF2": -0.54, "RPBE": 0.72, "ωB97M-V on a cluster": -0.79}, "agreement": "The slab's 3 methods with dispersion agree on the sign, and span 0.23 eV, or 32% of r²SCAN+rVV10's value. RPBE, without dispersion, has the opposite sign to r²SCAN+rVV10."}, {"quantity": "desorption energy of what leaves", "definition": "The energy of the products apart less that of the path's end. It includes the surface's relaxation afterwards, and no barrier to it was searched for.", "eV": {"r²SCAN+rVV10": 0.94, "HSE06-D3(BJ)": 0.85, "rev-vdW-DF2": 0.85, "RPBE": 0.31, "ωB97M-V on a cluster": 0.91}, "agreement": "The slab's 3 methods with dispersion agree on the sign, and span 0.09 eV, or 10% of r²SCAN+rVV10's value. RPBE, without dispersion, has the same sign as r²SCAN+rVV10.", "zero_point_term_to_add_eV": {"r²SCAN+rVV10": -0.07}}], "rate_constants": {"about": "log₁₀ of rates in s⁻¹ over one saddle at one site, by harmonic transition-state theory. Each takes its method's energies, and r²SCAN+rVV10's quantum vibrations of the atoms that the zero-point terms cover, with those under 50 cm⁻¹ raised to that. The spread is that of the methods with dispersion. It isn't the whole error, since tunnelling, other paths, anharmonic motion and the other atoms' entropy are left out. None is given where a barrier is too low for the theory, or from a molecule that the method binds by under 3kT. They haven't been checked against measurements, and aren't rates of growth or etching.", "tables": [{"of": "From the adsorbed complex over the saddle. The molecule can desorb instead, so this doesn't rank gases by how readily they react. The products lie above this saddle, so the whole step can be far slower.", "rates": [{"celsius": 100, "log10_per_second": {"r²SCAN+rVV10": 3.7, "HSE06-D3(BJ)": 3.2, "rev-vdW-DF2": 3.9, "RPBE": null, "ωB97M-V on a cluster": 2.0}, "spread_in_decades": 1.9}, {"celsius": 200, "log10_per_second": {"r²SCAN+rVV10": 5.5, "HSE06-D3(BJ)": 5.1, "rev-vdW-DF2": 5.6, "RPBE": null, "ωB97M-V on a cluster": 4.1}, "spread_in_decades": 1.5}, {"celsius": 300, "log10_per_second": {"r²SCAN+rVV10": 6.7, "HSE06-D3(BJ)": 6.3, "rev-vdW-DF2": 6.8, "RPBE": null, "ωB97M-V on a cluster": 5.5}, "spread_in_decades": 1.3}, {"celsius": 400, "log10_per_second": {"r²SCAN+rVV10": 7.5, "HSE06-D3(BJ)": 7.2, "rev-vdW-DF2": 7.6, "RPBE": null, "ωB97M-V on a cluster": 6.5}, "spread_in_decades": 1.1}]}, {"of": "Backwards from the path's end over the saddle. The molecule can desorb instead, so this doesn't rank gases by how readily they react.", "rates": [{"celsius": 100, "log10_per_second": {"r²SCAN+rVV10": 10.9, "HSE06-D3(BJ)": 9.9, "rev-vdW-DF2": 10.6, "RPBE": 7.7, "ωB97M-V on a cluster": 8.7}, "spread_in_decades": 2.2}, {"celsius": 200, "log10_per_second": {"r²SCAN+rVV10": 11.3, "HSE06-D3(BJ)": 10.6, "rev-vdW-DF2": 11.1, "RPBE": 8.8, "ωB97M-V on a cluster": 9.6}, "spread_in_decades": 1.7}, {"celsius": 300, "log10_per_second": {"r²SCAN+rVV10": 11.6, "HSE06-D3(BJ)": 11.0, "rev-vdW-DF2": 11.5, "RPBE": 9.5, "ωB97M-V on a cluster": 10.2}, "spread_in_decades": 1.4}, {"celsius": 400, "log10_per_second": {"r²SCAN+rVV10": 11.9, "HSE06-D3(BJ)": 11.3, "rev-vdW-DF2": 11.7, "RPBE": 10.1, "ωB97M-V on a cluster": 10.6}, "spread_in_decades": 1.3}]}]}, "notes": ["HSE06-D3(BJ)'s exact exchange is on VASP's coarser grid (PRECFOCK = Fast). "], "states": {"about": "All of these are r²SCAN+rVV10's, unless a key names another method. An atom's number is its place in the cell, and a bonded neighbour is any atom within about 1.3 times the sum of the covalent radii, which at a saddle can be a mere contact. Energies count from the surface before the step, with any arriving gas far away. An imaginary wavenumber is from DFT's curvature along a direction that the optimiser's model gave, so its size is roughly a lower limit. Stiff vibrations are the harmonic ones above 1300 cm⁻¹, of the atoms around the reacting bonds alone. A slab's gap and edges are those of the whole thin slab at its k-points, surface states and underside included, so they aren't the material's own. Where a molecule has no bound empty level, its LUMO is a state of its box. The dipole is the whole cell's, and is positive where its positive end is on top. Bader's charges are from VASP's smooth valence density, in basins that critic2 found, and in tests lay up to 0.23 e from those of our DFT code (about 6% of Si's, and 10% of H's). ", "in_order": [{"state": "the surface before the step", "is": "a minimum", "lengths_Å": {"N143–H147": 1.01}, "stiff_vibrations_per_cm": [1524, 1529, 3501, 3502, 3601, 3602], "bonded_neighbours_Å": {"N134": "H140 1.01, H137 1.01, Si86 1.73", "N143": "H149 1.01, H147 1.01, Si89 1.73", "H147": "N143 1.01"}, "bader_charges_e": {"N134": -1.65, "N143": -1.66, "H147": 0.42}, "gap_eV": {"r²SCAN+rVV10": 3.7, "HSE06-D3(BJ)": 4.14}, "band_edges_from_the_vacuum_eV": {"r²SCAN+rVV10": {"highest_filled": -4.24, "lowest_empty": -0.54}, "HSE06-D3(BJ)": {"highest_filled": -4.87, "lowest_empty": -0.73}}, "dipole_e_Å": 0.75}, {"state": "the arriving gas", "is": "a molecule of ZrC₄H₁₂O₄", "lengths_Å": {"Zr160–O167": 1.94}, "stiff_vibrations_per_cm": [1469, 1483, 1485, 2973, 3037, 3038], "bonded_neighbours_Å": {"Zr160": "O177 1.93, O162 1.93, O172 1.93, O167 1.94", "O167": "C166 1.39, Zr160 1.94"}, "bader_charges_e": {"Zr160": 2.61, "O167": -1.26}, "homo_lumo_gap_eV": {"r²SCAN+rVV10": 6.05, "HSE06-D3(BJ)": 6.58}}, {"state": "the adsorbed complex", "is": "a minimum off the path, the lowest that was found with the gas whole, which may lie at another site", "energy_eV": -1.19, "lengths_Å": {"Zr160–O167": 2.01, "Zr160–N134": 2.38, "Zr160–H137": 2.7}, "bonded_neighbours_Å": {"N134": "H137 1.02, H140 1.03, Si86 1.77, Zr160 2.38", "H137": "N134 1.02", "Zr160": "O177 1.94, O172 1.97, O167 2.01, O162 2.01, N134 2.38", "O167": "C166 1.40, Zr160 2.01"}, "bader_charges_e": {"N134": -1.69, "H137": 0.44, "Zr160": 2.62, "O167": -1.25, "sum over the atoms from the gas": -0.07}, "gap_eV": {"r²SCAN+rVV10": 3.75, "HSE06-D3(BJ)": 4.21}, "dipole_e_Å": 0.58}, {"state": "the path's start", "is": "a minimum", "energy_eV": -1.11, "lengths_Å": {"H147–O167": 2.27, "Zr160–N143": 2.36, "N143–H147": 1.02, "Zr160–N134": 3.99, "Zr160–O167": 2.03}}, {"state": "the saddle", "is": "a saddle", "energy_eV": -0.46, "lengths_Å": {"H147–O167": 1.15, "Zr160–N143": 2.22, "N143–H147": 1.38, "Zr160–N134": 3.75, "Zr160–O167": 2.3}, "angles_deg": {"N143–H147–O167": 149, "Zr160–O167–H147": 73, "H147–N143–Zr160": 73, "O167–Zr160–N143": 65}, "imaginary_wavenumber_per_cm": 700, "bonded_neighbours_Å": {"N134": "H140 1.01, H137 1.01, Si86 1.72", "N143": "H149 1.02, Si89 1.73, Zr160 2.22", "H147": "O167 1.15, Zr160 2.25", "Zr160": "O172 1.94, O177 1.95, O162 1.96, O167 2.30, N143 2.22, H147 2.25", "O167": "H147 1.15, C166 1.42, Zr160 2.30"}, "bader_charges_e": {"N134": -1.68, "N143": -1.8, "H147": 0.57, "Zr160": 2.59, "O167": -1.24}, "gap_eV": {"r²SCAN+rVV10": 3.68, "HSE06-D3(BJ)": 4.11}, "dipole_e_Å": 0.67}, {"state": "the path's end", "is": "a minimum", "energy_eV": -0.71, "lengths_Å": {"H147–O167": 0.99, "Zr160–N143": 2.07, "N143–H147": 3.22, "Zr160–N134": 4.47, "Zr160–O167": 2.39}, "bonded_neighbours_Å": {"N134": "H140 1.01, H137 1.01, Si86 1.72", "N143": "H149 1.03, Si89 1.71, Zr160 2.07", "H147": "O167 0.99", "Zr160": "O172 1.95, O177 1.98, O162 2.00, O167 2.39, N143 2.07", "O167": "H147 0.99, C166 1.43, Zr160 2.39"}, "bader_charges_e": {"N134": -1.67, "N143": -1.84, "H147": 0.66, "Zr160": 2.58, "O167": -1.25}, "gap_eV": {"r²SCAN+rVV10": 3.74, "HSE06-D3(BJ)": 4.16}, "dipole_e_Å": 0.6}, {"state": "the surface after the step", "is": "a minimum", "lengths_Å": {"Zr160–N143": 2.07, "Zr160–N134": 3.8}, "stiff_vibrations_per_cm": [1524, 3368, 3486, 3584], "bonded_neighbours_Å": {"N134": "H140 1.01, H137 1.01, Si86 1.73", "N143": "H149 1.02, Si89 1.72, Zr160 2.07", "Zr160": "O177 1.93, O172 1.94, O162 1.96, N143 2.07"}, "bader_charges_e": {"N134": -1.66, "N143": -1.83, "Zr160": 2.55}, "gap_eV": {"r²SCAN+rVV10": 3.61, "HSE06-D3(BJ)": 4.0}, "band_edges_from_the_vacuum_eV": {"r²SCAN+rVV10": {"highest_filled": -4.18, "lowest_empty": -0.57}, "HSE06-D3(BJ)": {"highest_filled": -4.78, "lowest_empty": -0.78}}, "dipole_e_Å": 0.8}, {"state": "the leaving gas", "is": "a molecule of CH₄O", "lengths_Å": {"H147–O167": 0.96}, "stiff_vibrations_per_cm": [1367, 1466, 1487, 1500, 2985, 3040, 3108, 3794], "bonded_neighbours_Å": {"H147": "O167 0.96", "O167": "H147 0.96, C166 1.42"}, "bader_charges_e": {"H147": 0.6, "O167": -1.16}, "homo_lumo_gap_eV": {"r²SCAN+rVV10": 6.37, "HSE06-D3(BJ)": 7.05}}]}, "structures": {"about": "Positions in Å of the reacting groups and the atoms that hold them, with the vacuum along +z. The slab is periodic in its plane, so two bonded atoms may be printed a cell apart. The minima and saddles are r²SCAN+rVV10's.", "the path's start": "Si86 1.53 9.80 13.04; Si89 3.88 11.60 12.98; N134 2.09 8.96 14.41; H137 2.34 9.47 15.25; H140 1.79 8.01 14.59; N143 4.49 12.40 14.45; H147 4.36 13.41 14.41; H149 5.50 12.28 14.47; Zr160 3.37 12.10 16.51; C161 0.66 10.60 17.26; O162 1.47 11.65 16.82; H163 -0.15 10.42 16.54; H164 1.23 9.66 17.37; H165 0.22 10.84 18.23; C166 3.53 15.24 16.89; O167 3.14 14.09 16.20; H168 4.09 14.99 17.80; H169 4.16 15.89 16.26; H170 2.65 15.84 17.19; C171 4.43 8.92 16.80; O172 3.97 10.19 16.49; H173 5.49 8.94 17.09; H174 4.34 8.24 15.94; H175 3.86 8.49 17.64; C176 4.94 11.79 19.22; O177 4.37 12.49 18.15; H178 4.26 11.79 20.08; H179 5.16 10.75 18.95; H180 5.88 12.27 19.53", "the saddle": "Si86 1.53 9.81 13.02; Si89 3.91 11.61 13.03; N134 2.06 8.95 14.41; H137 1.98 9.46 15.29; H140 1.75 7.99 14.50; N143 4.45 12.35 14.50; H147 3.91 13.46 15.11; H149 5.46 12.51 14.44; Zr160 3.64 11.67 16.45; C161 0.62 10.66 17.25; O162 1.73 11.35 16.74; H163 -0.19 10.65 16.51; H164 0.88 9.62 17.50; H165 0.24 11.14 18.16; C166 3.89 15.02 16.63; O167 3.30 13.90 15.98; H168 4.60 14.69 17.40; H169 4.39 15.66 15.91; H170 3.09 15.60 17.12; C171 4.43 8.46 16.66; O172 4.27 9.84 16.51; H173 5.41 8.23 17.09; H174 4.34 7.96 15.69; H175 3.65 8.06 17.32; C176 5.41 11.77 19.05; O177 4.66 12.30 17.99; H178 4.86 11.87 20.00; H179 5.62 10.70 18.89; H180 6.36 12.30 19.15", "the path's end": "Si86 1.54 9.81 13.03; Si89 3.90 11.63 13.03; N134 2.11 9.00 14.44; H137 2.16 9.57 15.27; H140 1.79 8.06 14.63; N143 4.39 12.51 14.41; H147 3.30 15.41 15.28; H149 5.34 12.87 14.26; Zr160 3.84 12.62 16.40; C161 1.03 12.25 17.77; O162 1.92 12.88 16.88; H163 0.03 12.18 17.32; H164 1.37 11.24 18.01; H165 0.94 12.82 18.70; C166 4.13 15.95 16.97; O167 3.87 14.97 15.97; H168 4.93 15.56 17.60; H169 4.44 16.89 16.50; H170 3.24 16.13 17.59; C171 4.35 9.44 17.11; O172 3.88 10.73 16.90; H173 5.40 9.45 17.43; H174 4.28 8.85 16.19; H175 3.76 8.93 17.88; C176 5.98 12.68 18.73; O177 5.31 13.18 17.60; H178 5.86 13.35 19.59; H179 5.59 11.69 19.01; H180 7.05 12.58 18.53"}, "notes_on_the_results": {"doubts": ["This path's product lies 0.7 eV above the lowest that was found in r²SCAN+rVV10, so the rise to it is this path's alone, and the step's may be far lower."]}, "run_times": ["search for the step's paths with the learned potential PET-MAD and D3(BJ) (180 atoms): 9,962 s on 16 vCPUs (AMD EPYC).", "first guesses at the step's saddles with the learned potential PET-MAD and D3(BJ) (180 atoms): 1,007 s on 16 vCPUs (AMD EPYC).", "searches for saddles and their ends with a learned potential, and not DFT, 3 runs (180 atoms): 41 to 466 s each on one shared H100.", "relaxations with a learned potential, and not DFT, 2 runs (174 to 180 atoms): 40 to 41 s each on one shared H100.", "checks of the proposed structures with the learned potential PET-MAD and D3(BJ), 2 runs (180 atoms): 46 to 942 s each on 8 vCPUs (AMD EPYC).", "search for the lowest product with the learned potential PET-MAD and D3(BJ) (180 atoms): 1,031 s on 16 vCPUs (Intel Xeon).", "single points of a molecule or a capped cluster in HSE06-D3(BJ), ωB97M-V, r²SCAN+rVV10, in a triple-zeta basis, in PySCF, 3 runs (6 to 21 atoms): 22 to 185 s each on 8 vCPUs (Intel Xeon).", "single points of a molecule or a capped cluster in HSE06-D3(BJ), ωB97M-V, r²SCAN+rVV10, in a triple-zeta basis, in PySCF, 4 runs (29 to 35 atoms): 246 to 421 s each on 16 vCPUs (AMD EPYC)."]}